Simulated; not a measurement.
{"formula": "Cu0.25Ag0.75InTe2", "space_group": "I-42d", "property": "random alloy", "of": {"alloy": "Cu1-xAgxInTe2", "x": 0.75}, "method": {"name": "r²SCAN+rVV10 on a special quasirandom cell of 80 atoms, at 0 K and without the entropy of mixing; the gap is HSE06's without spin–orbit coupling, self-consistent on one k-point, plus what a dense mesh adds in the end members, and with degenerate band edges averaged", "program": "The DFT code, and icet 4.0 for the arrangement", "known_error": "In our tests on 14 alloys of tetrahedral semiconductors, the gap (with spin–orbit coupling, where that was calculated) was on average 0.2 eV narrower than the measured one (mostly at low temperature); outside the nitrides the bowing was on average 0.1 eV off, and usually too small; and six alloys' interaction parameters lay on average 0.03 eV from those fitted to phase diagrams, usually above."}, "notes": ["The gap with spin–orbit coupling is HSE06's, less the 0.19 eV that the coupling takes from the end members' gaps in r²SCAN+rVV10, in proportion.", "The distances are means over each shared site's 4 nearest atoms.", "The formation energy is relative to fcc Ag, fcc Cu, fcc In and trigonal Te."], "values": {"band_gap_eV": 0.99, "band_gap_with_spin_orbit_eV": 0.8, "gap_type": "direct", "valence_top_at": "Γ", "conduction_bottom_at": "Γ", "bowing_at_this_x_eV": 0.07, "end_members_gaps_in_this_structure_eV": {"CuInTe2": 1.02, "AgInTe2": 0.99}, "mixing_energy_meV_per_atom": 3.0, "interaction_parameter_eV_per_shared_site": 0.063, "formation_energy_eV_per_atom": -0.324, "density_g_per_cm3": 5.97, "volume_Å3_per_atom": 32.49, "volume_above_vegards_law_percent": -0.1, "mean_nearest_neighbour_distances_Å": {"Cu–Te": 2.59, "Ag–Te": 2.77}}, "structure": {"cell": {"a": 6.395, "c": 12.71}, "sites": [[{"Cu": 0.25, "Ag": 0.75}, "4a", 0, 0, 0], ["In", "4b", 0, 0, 0.5], ["Te", "8d", 0.2382, 0.25, 0.125]], "relaxed_in": "r²SCAN+rVV10", "starting_structure": "one between the relaxed CuInTe2 and AgInTe2, both begun in the structure of CuInTe2, which is a measured one from the Crystallography Open Database"}, "ground_state": {"method": "r²SCAN+rVV10", "program": "dft", "energy_above_hull_meV_per_atom": 3}, "notes_on_the_results": {"notes": ["The structure is the supercell's average, in CuInTe2's symmetry, and the atoms lie up to 0.22 Å from its sites. A learned potential took the relaxation's first steps, and DFT finished it.", "Another structure of this formula, one from the Materials Project in space group P-4, lies 2 meV per atom above the crystal, which counts as a tie, and has nearly the same volume."]}, "run_times": {"this_property": ["r²SCAN+rVV10 single point, 4 runs (8 atoms): from 10 s (75 k-points) to 15 s (6×6×6 k-mesh) on 4 vCPUs (AMD EPYC), summing to 52 s.", "r²SCAN+rVV10 relaxation (8 atoms, 75 k-points, 5 steps): 15 s on 4 vCPUs (AMD EPYC).", "r²SCAN+rVV10 single point with band energies, 2 runs (8 atoms, 5×5×5 k-mesh): 13 s (bands at 3 k-points) and 25 s (bands at 61 k-points) on 4 vCPUs (AMD EPYC).", "r²SCAN+rVV10+SOC single point with band energies, 2 runs (8 atoms, 75 k-points): 14 s (bands at 9 k-points) and 21 s (with a search for the band edges over many further k-points) on 16 vCPUs.", "The learned potential PET-MAD, first guess at the structure, which DFT may not use (8 atoms): 9 s on 4 vCPUs (AMD EPYC).", "r²SCAN+rVV10 single point, 7 runs (8 atoms): from 13 s (147 k-points) to 21 s (80 k-points) on 4 vCPUs (Intel Xeon), summing to 1.9 min.", "r²SCAN+rVV10 relaxation, 2 runs (8 atoms): 12 s (36 k-points, 4 steps) and 17 s (75 k-points, 6 steps) on 4 vCPUs (Intel Xeon).", "r²SCAN+rVV10 relaxation (80 atoms, 2×2×2 k-mesh, 5 steps): 3.2 min on 16 vCPUs (Intel Xeon).", "r²SCAN+rVV10 single point with band energies, 2 runs: 5 s (8 atoms, 5×5×5 k-mesh, bands at 61 k-points) and 14 s (80 atoms, 1 k-point, bands at 1 k-point) on 16 vCPUs (AMD EPYC).", "r²SCAN+rVV10 single point with band energies, 3 runs (8 atoms): from 8 s (10 k-points, bands at 2 k-points) to 11 s (5×5×5 k-mesh, bands at 3 k-points) on 4 vCPUs (Intel Xeon), summing to 28 s.", "The learned potential PET-MAD, relaxations of the shaken end members, with the choice of their supercell (80 atoms): 46 s on 4 vCPUs (AMD EPYC).", "HSE06 single point with band energies, 4 runs (8 atoms, bands at 2 k-points): from 11 s (10 k-points) to 38 s (75 k-points) on 16 vCPUs, summing to 79 s.", "icet and the learned potential PET-MAD, search for a special quasirandom structure, and its relaxation to start DFT from (80 atoms): 46 s on 4 vCPUs (AMD EPYC).", "r²SCAN+rVV10+SOC single point with band energies, 2 runs (8 atoms, 10 k-points, bands at 2 k-points): 23 to 25 s each on 4 vCPUs (Intel Xeon).", "HSE06 single point with unfolded bands (80 atoms, 1 k-point, bands at 1 k-point): 20 min on 32 vCPUs (AMD EPYC).", "Together these used 12 vCPU-hours.", "Of these, the runs added for a random alloy's supercell (methods run: r²SCAN+rVV10, a learned potential, HSE06, r²SCAN+rVV10+SOC) used 12 vCPU-hours.", "A calculation may also rest on runs that weren't added for it.", "Its runs, timed or not, include those on its pure end members."]}}